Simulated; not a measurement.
{"material": "amorphous Zn₆₅In₁₄Ge₁₃Si₈ oxide", "nominal_atomic_percent": {"Ge": 5.7, "In": 6.14, "O": 56.14, "Si": 3.51, "Zn": 28.51}, "how_its_cells_were_made": "The learned potential PET-MAD-S 1.6 cooled 6 melts of about 99 atoms (starting temperature 2500 to 2800 K) at 55 to 61 K/ps, with its pressure corrected to DFT's, to 45% of their starting temperature, and then to 300 K in a few ps. VASP, in r²SCAN+rVV10 without spin, then relaxed each glass's atoms and volume at 0 K. Springs kept the hot anions from pairing. So fast a quench leaves more disorder than a real glass has, and the composition may really crystallise or unmix.", "cell": "Number 3 of 6. One cell's values scatter about the glass's.", "atoms_in_the_cell": {"Ge": 6, "In": 6, "O": 55, "Si": 3, "Zn": 28}, "structure": {"method": "A learned potential's quench, last relaxed in r²SCAN+rVV10 by our DFT code.", "cubic_cell_side_angstrom": 10.684, "positions_angstrom": {"Ge": [[7.41, 4.4, 3.51], [1.38, 6.91, 8.48], [10.02, 0.29, 3.71], [6.65, 6.28, 1.32], [6.44, 6.18, 8.11], [6.99, 2.12, 5.75]], "In": [[9.1, 3.86, 7.49], [10.65, 8.38, 5.84], [8.44, 10.47, 6.79], [3.63, 7.14, 6.0], [9.49, 6.56, 0.19], [10.18, 3.05, 2.0]], "O": [[2.42, 4.21, 10.19], [7.97, 5.55, 7.7], [10.68, 6.03, 9.05], [10.46, 4.7, 6.07], [8.79, 10.13, 2.7], [6.01, 8.45, 4.07], [0.7, 10.35, 2.74], [8.34, 5.47, 4.61], [10.02, 0.31, 8.13], [9.94, 4.45, 0.39], [0.77, 8.43, 7.79], [9.69, 1.29, 0.71], [6.52, 3.32, 4.53], [0.28, 3.02, 8.19], [1.67, 2.12, 5.65], [5.18, 7.16, 1.08], [4.13, 3.6, 1.47], [6.93, 0.42, 5.32], [9.25, 8.66, 10.32], [8.62, 2.13, 6.35], [6.67, 9.77, 1.01], [2.42, 5.35, 1.98], [2.17, 6.15, 7.1], [3.28, 8.8, 2.12], [3.58, 0.63, 0.75], [3.35, 3.72, 7.26], [3.77, 6.28, 4.19], [2.1, 8.77, 5.31], [2.4, 0.53, 8.02], [0.28, 7.51, 1.43], [7.04, 10.58, 8.45], [9.78, 1.96, 3.7], [1.55, 2.81, 1.55], [6.54, 7.81, 8.77], [7.41, 5.57, 10.6], [2.92, 0.86, 3.55], [6.75, 2.01, 0.45], [8.04, 7.17, 1.92], [2.46, 7.18, 9.81], [4.52, 8.94, 6.62], [5.06, 5.63, 9.05], [3.8, 3.26, 4.56], [8.25, 2.85, 9.1], [4.31, 9.26, 9.73], [5.67, 6.18, 6.41], [10.21, 10.4, 5.37], [10.67, 6.86, 4.49], [8.14, 3.66, 2.18], [4.03, 0.84, 5.8], [4.69, 2.23, 9.31], [8.51, 8.42, 6.18], [6.11, 5.36, 2.79], [10.59, 4.66, 3.36], [5.93, 2.7, 7.0], [1.19, 9.87, 10.66]], "Si": [[10.02, 5.37, 4.67], [2.59, 4.0, 1.11], [3.06, 1.83, 4.84]], "Zn": [[4.73, 9.74, 0.96], [0.57, 4.21, 9.7], [2.36, 9.64, 3.61], [7.1, 7.34, 5.44], [7.88, 0.71, 1.25], [7.44, 9.17, 9.96], [10.65, 9.52, 9.21], [2.0, 8.2, 0.73], [4.03, 4.63, 3.2], [2.01, 0.95, 1.78], [2.81, 10.6, 9.78], [5.35, 10.02, 5.16], [4.42, 7.29, 9.91], [9.72, 1.64, 9.53], [7.86, 3.66, 0.16], [5.47, 9.43, 8.21], [4.49, 7.53, 2.96], [7.33, 8.86, 2.67], [4.85, 4.14, 6.07], [1.55, 3.99, 6.66], [0.74, 1.3, 7.16], [2.79, 9.98, 6.65], [10.26, 9.48, 1.25], [4.86, 2.05, 0.61], [3.92, 1.81, 7.59], [6.58, 1.81, 9.01], [3.98, 4.06, 9.08], [0.91, 6.24, 2.69]]}}, "density": {"method": "The volume that VASP's r²SCAN+rVV10 gave after the learned potential's quench.", "known_error": "It was 4% from the measured density (root mean square) in 45 oxide glasses and dense films.", "g_per_cm3": 5.34}, "thermal_conductivity": {"method": "Calculated by the harmonic theory of Allen and Feldman, in r²SCAN+rVV10 without spin, by our plane-wave PAW DFT code. That relaxed the cell's atoms again at its volume, to 0.003 eV/Å, and found its force constants by perturbation theory, at 500 eV and Γ. They were interpolated to 4×4×4 wavevectors, with the long-ranged forces of the Born charges. A mode's diffusivity sums its couplings to the others by the heat flux, and we gave that sum's delta function a Gaussian's standard deviation of 0.98 meV, which is four spacings of the lower half of the modes. The modes have Bose–Einstein statistics, and the structure is frozen at every temperature. Anharmonicity, the long free paths of sound waves, any electrons' heat and a film's interfaces are left out.", "known_error": "It usually reads low, and it failed its check on films. For about 55 bulk oxide glasses at room temperature, it gave a median 0.8 of the measured value, and 0.65 to 1.1 for eight in ten. About a quarter of those were measured as diffusivities, which we multiplied by our own heat capacities. For 19 oxide and nitride films the median was 0.8 too, but that range was 0.5 to 1.6, and it predicted the changes between one laboratory's films no better than assuming none. In–Zn and In–Ga–Zn oxides read 0.45 to 0.75, and no oxide of Hf or Zr could be checked. Other temperatures are nearly unchecked, and the cold values can be much lower still, as Si₃N₄'s was at 100 K.", "at_300_k_w_per_m_k": 0.692, "along_x_y_and_z_at_300_k_w_per_m_k": [0.706, 0.664, 0.707], "by_temperature_w_per_m_k": {"100 K": 0.431, "150 K": 0.544, "200 K": 0.615, "250 K": 0.661, "300 K": 0.692, "400 K": 0.73, "500 K": 0.75, "600 K": 0.762}}, "dielectric_response": {"method": "Perturbation theory in r²SCAN+rVV10 by our DFT code, on a shifted 2×2×2 mesh, with the ions' part from the harmonic modes at Γ. One soft mode can dominate that part in a cell.", "known_error": "These weren't themselves checked against measurements. In 356 oxide cells both constants were a median 2% above those of a method in VASP, whose static constant erred by about 25% against measured oxides. That one was 1.6 to 1.8 times too high for five of nine films with much La or Zr, and only 0.4 to 0.6 of the four highest measured constants, those of Nb₂O₅, SrTa₂O₆, LaLuO₃ and a bismuth borate.", "electronic_dielectric_constant": 3.84, "static_dielectric_constant": 11.5, "mean_born_charges_e": {"Ge": 3.25, "In": 3.24, "O": -1.96, "Si": 3.19, "Zn": 2.11}}, "run_times": ["r²SCAN+rVV10 relaxation, perturbation theory with a field and Allen–Feldman sums in our DFT code (98 atoms): 752 s on 16 vCPUs (AMD EPYC)."]}